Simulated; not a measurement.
{"formula": "HgCd2Se2S", "space_group": "Cmc2_1", "property": "point defect", "of": {"defect": "F on S's site"}, "method": {"name": "r²SCAN+rVV10 supercell at one k-point, searched from several starting structures in PBEsol, corrected for its size, and set against HSE06's band edges", "program": "VASP 6.6.1, with our DFT code for the band edges and the permittivity, and pydefect 0.10.1 for the correction", "known_error": "Twenty donors' levels were 0.15 eV from measured ones on average, but the seven deeper than 0.1 eV were 0.4 off and the worst 1.4; formation energies were 0.5 eV off for Schottky and Frenkel pairs, nearly all in halides, and a like calculation of neutral oxygen vacancies was 0.8 eV off."}, "notes": ["Charges from +1 to −1 were calculated, in a supercell of 48 atoms whose images lie 10.2 Å apart. There, at one mean-value k-point, away from Γ, VASP relaxed twelve defect structures with PBEsol, and then, with r²SCAN+rVV10, the best at each charge that the defect held. A relaxation stops, often at its first step in the second functional, once it is predicted to gain under 4 meV more in the first or 8 meV in the second, and that gain is counted. One that runs out of steps may have up to 50 meV left. The size correction (after Kumagai and Oba) uses a static permittivity of 11.9 to 12.7 by axis.", "The remaining notes are on the crystal's structure and ground state.", "Without spin–orbit coupling, a narrow gap in r²SCAN+rVV10 of a compound of Sb, Te, Hg or Tl can be too wide as well as too narrow."], "caution": "Some of these results are doubtful; see the notes after them.", "structure": {"cell": {"a": 12.792, "b": 7.381, "c": 6.971}, "sites": [["Hg", "4a", 0, 0.1589, 0], ["Cd", "8b", 0.162, 0.328, 0.4823], ["Se", "8b", 0.166, 0.3331, 0.8616], ["S", "4a", 0, 0.1644, 0.3664]], "relaxed_in": "r²SCAN+rVV10", "starting_structure": "a calculated one from the Alexandria database"}, "values": {"host_band_gap_eV": 1.2, "stable_charges": [1, -1], "further_charges_may_be_stable": true, "transition_levels": [{"charges": "+1/-1", "above_valence_band_eV": 1.16, "below_conduction_band_eV": 0.04}], "formation_energy_with_fermi_level_at_valence_band_top_eV": {"+1": -0.05, "-1": 2.26}, "formation_energy_with_fermi_level_in_mid_gap_eV": 0.54, "growth_for_these_energies": {"favours_the_defect": "most", "chemical_potentials_from_elements_at_0_K_eV": {"F": -3.32, "S": -0.63}, "in_equilibrium_with": ["the phases into which the crystal would decompose, in its place", "elemental Hg", "solid CdS from the Materials Project", "solid CdSe from the Materials Project", "solid HgSe from the Materials Project", "solid CdF₂ from the Materials Project"]}}, "ground_state": {"method": "r²SCAN+rVV10", "program": "our DFT code", "energy_above_hull_meV_per_atom": 29, "magnetic_order": "none"}, "notes_on_the_results": {"notes": ["Aligned by the mean electrostatic potential, HSE06's valence-band top lies 0.29 eV below r²SCAN+rVV10's, and its conduction-band bottom 0.26 eV above r²SCAN+rVV10's, whose gap is 0.65 eV with the supercell's settings. These values leave out spin–orbit coupling, which narrows the ground state's gap by 0.07 eV. Unless it is said below, a deep level stays put while those edges move, so its depth changes by that edge's shift.", "The level (+1/−1) takes more than one electron at once, but there the charge 0 lies 0.03 eV higher by a hydrogen-like estimate, so near that a negative U isn't shown.", "At a charge of +1, it has 2 Cd at 2.21 Å, where S had 2 Cd at 2.53 Å and 2 Hg at 2.56 Å (of which 2 Hg are now 3.32 to 3.42 Å away), and lies 0.5 Å off the site. At a charge of −1, it has 2 Cd at 2.19 Å, where S had 2 Cd at 2.53 Å and 2 Hg at 2.56 Å (of which 2 Hg are now 2.91 Å away), and lies 1.3 Å off the site, and 2 Hg atoms have moved 0.7 to 0.8 Å towards the defect's site.", "These energies put the crystal 29 meV per atom above its competing phases of other formulas, which is within the functional's error, so it is taken as level with them, which narrows the chemical potentials' range or fixes them.", "F₂ is taken as no richer than at 1000 K and 1 bar, and all else is at 0 K. With the Fermi level less than 0.05 eV above the valence-band top its energy is below zero, so it would form until it had pushed the Fermi level back.", "The level (+1/−1) lies inside r²SCAN's own conduction band, and would leave the gap if it moved with that edge to HSE06's. The level (+1/−1) lies so near the conduction-band bottom that the charge −1 may not be stable. Only the nearest neighbours are listed, so longer bonds may be left out."]}, "run_times": {"this_property": ["Our DFT code, r²SCAN single point, 2 runs (12 atoms): 11 s (36 k-points) and 65 s (120 k-points) on 4 vCPUs.", "Our DFT code, r²SCAN single point with band energies (12 atoms, 72 k-points, bands at 84 k-points): 24 s on 16 vCPUs (AMD EPYC).", "Our DFT code, r²SCAN single point with band energies, 2 runs (12 atoms, bands at 4 k-points): 29 s (64 k-points) and 42 s (72 k-points) on 4 vCPUs.", "Our DFT code, HSE06 single point (12 atoms, 60 k-points): 2.4 min on 16 vCPUs (AMD EPYC).", "Our DFT code, r²SCAN DFPT Γ-point phonons, permittivity and Born charges with their ground state (12 atoms, 120 k-points, further k-points of its own for the field's response): 3.2 min on 16 vCPUs (AMD EPYC).", "pydefect, finite-size charge corrections, 11 runs: 2 to 3 s each on 4 vCPUs, summing to 23 s.", "Its runs, timed or not, include those on the perfect crystal, and any on an element, but not those behind its hull of competing phases."]}}